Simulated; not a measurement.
{"series": "Permittivity and gap: rutile TiO₂, as a (001) film strained 50% of the way to the lattice of an electrode", "what_changes": "the electrode", "about": "These values are gathered from the members' own records, and the series may have further members that aren't given here. A pair of members is compared in the methods that have both. The methods disagree on it if two put it in opposite orders, each by more than any stated margin, and it's otherwise too close to tell if one is within that margin. Signs are counted likewise. A percentage is null where the mean size is within the margin. Agreement between methods doesn't show that they're right.", "quantities": [{"quantity": "1000 over the static permittivity normal to the film", "methods_and_checks": ["DFT in VASP at 0 K, in small ordered cells, from structures that the learned potential PET-MAD proposed. Each functional has its own relaxations. A ferroelectric cell's permittivity is that of one frozen domain. So a dopant or strain that makes it more polar can lower it here, and yet raise it at room temperature, by bringing the Curie point nearer. No such permittivity has a check against measurements. Of the checks against measurements that bear on such cells, r²SCAN+rVV10 passed 1 and missed 3, as the members' records say. Undoped rutile TiO₂ is much too soft here. Its permittivity in r²SCAN+rVV10 is about 270 along a and 440 along c, against a measured 90 and 167 at room temperature, and 115 and 251 at 4 K (Samara and Peercy). So it probably turns polar too readily with strain or dopants. In PBEsol even the stress-free crystal distorts, by its vibration at (½, ½, ¼), which the real one doesn't."], "members": [{"member": "IrO₂", "note": "Its own record lists a doubt.", "r²SCAN+rVV10": 3.3, "PBEsol": 1.7, "LDA": 4.1}, {"member": "MoO₂", "note": "Its own record lists a doubt.", "r²SCAN+rVV10": 4.9, "PBEsol": 4.3, "LDA": 3.7}, {"member": "RhO₂", "note": "Its own record lists a doubt.", "r²SCAN+rVV10": 3.3, "PBEsol": 1.8, "LDA": 4.1}, {"member": "RuO₂", "note": "Its own record lists a doubt.", "r²SCAN+rVV10": 3.3, "PBEsol": 1.8, "LDA": 4.1}, {"member": "SnO₂", "note": "Its own record lists a doubt.", "r²SCAN+rVV10": 3.3, "PBEsol": 3.0, "LDA": 2.4}, {"member": "WO₂", "r²SCAN+rVV10": 5.6, "PBEsol": 5.2, "LDA": 4.6}], "agreement": {"margin": 0.3, "all methods": {"on_each_member's_sign": {"agree": 6, "disagree": 0}, "on_each_pair's_order": {"agree": 6, "disagree": 6, "too_close_to_tell": 3}}, "PBEsol against r²SCAN+rVV10": {"on_each_member's_sign": {"agree": 6, "disagree": 0}, "on_each_pair's_order": {"agree": 9, "disagree": 0, "too_close_to_tell": 6}, "mean_difference": -0.983, "mean_absolute_difference_as_percent_of_the_mean_size": 24.9, "mean_absolute_difference_in_changes_between_members_as_percent_of_their_mean_size": 65.6}, "LDA against r²SCAN+rVV10": {"on_each_member's_sign": {"agree": 6, "disagree": 0}, "on_each_pair's_order": {"agree": 6, "disagree": 3, "too_close_to_tell": 6}, "mean_difference": -0.117, "mean_absolute_difference_as_percent_of_the_mean_size": 23.2, "mean_absolute_difference_in_changes_between_members_as_percent_of_their_mean_size": 104.9}}}, {"quantity": "1000 over the mean static permittivity", "methods_and_checks": ["DFT in VASP at 0 K, in small ordered cells, from structures that the learned potential PET-MAD proposed. Each functional has its own relaxations. A ferroelectric cell's permittivity is that of one frozen domain. So a dopant or strain that makes it more polar can lower it here, and yet raise it at room temperature, by bringing the Curie point nearer. No such permittivity has a check against measurements. Of the checks against measurements that bear on such cells, r²SCAN+rVV10 passed 1 and missed 3, as the members' records say. Undoped rutile TiO₂ is much too soft here. Its permittivity in r²SCAN+rVV10 is about 270 along a and 440 along c, against a measured 90 and 167 at room temperature, and 115 and 251 at 4 K (Samara and Peercy). So it probably turns polar too readily with strain or dopants. In PBEsol even the stress-free crystal distorts, by its vibration at (½, ½, ¼), which the real one doesn't."], "members": [{"member": "IrO₂", "note": "Its own record lists a doubt.", "r²SCAN+rVV10": 4.4, "PBEsol": 2.8, "LDA": 5.4}, {"member": "MoO₂", "note": "Its own record lists a doubt.", "r²SCAN+rVV10": 6.9, "PBEsol": 6.7, "LDA": 5.7}, {"member": "RhO₂", "note": "Its own record lists a doubt.", "r²SCAN+rVV10": 4.4, "PBEsol": 2.8, "LDA": 5.5}, {"member": "RuO₂", "note": "Its own record lists a doubt.", "r²SCAN+rVV10": 4.5, "PBEsol": 2.8, "LDA": 5.4}, {"member": "SnO₂", "note": "Its own record lists a doubt.", "r²SCAN+rVV10": 4.7, "PBEsol": 4.9, "LDA": 3.7}, {"member": "WO₂", "r²SCAN+rVV10": 7.8, "PBEsol": 7.9, "LDA": 7.0}], "agreement": {"margin": 0.3, "all methods": {"on_each_member's_sign": {"agree": 6, "disagree": 0}, "on_each_pair's_order": {"agree": 6, "disagree": 3, "too_close_to_tell": 6}}, "PBEsol against r²SCAN+rVV10": {"on_each_member's_sign": {"agree": 6, "disagree": 0}, "on_each_pair's_order": {"agree": 9, "disagree": 0, "too_close_to_tell": 6}, "mean_difference": -0.8, "mean_absolute_difference_as_percent_of_the_mean_size": 16.5, "mean_absolute_difference_in_changes_between_members_as_percent_of_their_mean_size": 64.8}, "LDA against r²SCAN+rVV10": {"on_each_member's_sign": {"agree": 6, "disagree": 0}, "on_each_pair's_order": {"agree": 6, "disagree": 0, "too_close_to_tell": 9}, "mean_difference": 0.0, "mean_absolute_difference_as_percent_of_the_mean_size": 18.3, "mean_absolute_difference_in_changes_between_members_as_percent_of_their_mean_size": 77.7}}}, {"quantity": "the permittivity between fields of ±1 MV/cm normal to the film", "methods_and_checks": ["DFT in VASP at 0 K, in small ordered cells, from structures that the learned potential PET-MAD proposed. Each functional has its own relaxations. Of the checks against measurements that bear on such cells, r²SCAN+rVV10 passed none and missed 1, as the members' records say."], "members": [{"member": "IrO₂", "note": "Its own record lists a doubt.", "r²SCAN+rVV10": 254.0, "PBEsol": 343.0, "LDA": 223.0}, {"member": "MoO₂", "note": "Its own record lists a doubt.", "r²SCAN+rVV10": 222.0, "PBEsol": 274.0, "LDA": 453.0}, {"member": "RhO₂", "note": "Its own record lists a doubt.", "r²SCAN+rVV10": 253.0, "PBEsol": 341.0, "LDA": 219.0}, {"member": "RuO₂", "note": "Its own record lists a doubt.", "r²SCAN+rVV10": 251.0, "PBEsol": 340.0, "LDA": 218.0}, {"member": "SnO₂", "note": "Its own record lists a doubt.", "r²SCAN+rVV10": 411.0, "PBEsol": 520.0, "LDA": 389.0}, {"member": "WO₂", "r²SCAN+rVV10": 187.0, "PBEsol": 209.0, "LDA": 244.0}], "agreement": {"margin": 11.7, "all methods": {"on_each_member's_sign": {"agree": 6, "disagree": 0}, "on_each_pair's_order": {"agree": 5, "disagree": 7, "too_close_to_tell": 3}}, "PBEsol against r²SCAN+rVV10": {"on_each_member's_sign": {"agree": 6, "disagree": 0}, "on_each_pair's_order": {"agree": 12, "disagree": 0, "too_close_to_tell": 3}, "mean_difference": 74.8, "mean_absolute_difference_as_percent_of_the_mean_size": 28.5, "mean_absolute_difference_in_changes_between_members_as_percent_of_their_mean_size": 44.9}, "LDA against r²SCAN+rVV10": {"on_each_member's_sign": {"agree": 6, "disagree": 0}, "on_each_pair's_order": {"agree": 5, "disagree": 7, "too_close_to_tell": 3}, "mean_difference": 28.0, "mean_absolute_difference_as_percent_of_the_mean_size": 25.9, "mean_absolute_difference_in_changes_between_members_as_percent_of_their_mean_size": 131.7}}}, {"quantity": "the gap, in eV", "methods_and_checks": ["DFT in VASP at 0 K, in small ordered cells, from structures that the learned potential PET-MAD proposed. Each functional has its own relaxations, but for the hybrids and any G₀W₀, which are on the r²SCAN+rVV10 structures. Of the checks against measurements that bear on such cells, HSE06 passed 1 and missed none, as the members' records say."], "members": [{"member": "IrO₂", "note": "Its own record lists a doubt.", "r²SCAN+rVV10": 2.22, "PBEsol": 1.85, "LDA": 1.84, "HSE06": 3.43, "dielectric-dependent hybrid": 3.01}, {"member": "MoO₂", "note": "Its own record lists a doubt.", "r²SCAN+rVV10": 2.36, "PBEsol": 2.03, "LDA": 1.96, "HSE06": 3.53, "dielectric-dependent hybrid": 3.24}, {"member": "RhO₂", "note": "Its own record lists a doubt.", "r²SCAN+rVV10": 2.22, "PBEsol": 1.85, "LDA": 1.84, "HSE06": 3.43, "dielectric-dependent hybrid": 3.01, "G₀W₀": 3.58}, {"member": "RuO₂", "note": "Its own record lists a doubt.", "r²SCAN+rVV10": 2.22, "PBEsol": 1.85, "LDA": 1.84, "HSE06": 3.43, "dielectric-dependent hybrid": 3.01, "G₀W₀": 3.59}, {"member": "SnO₂", "note": "Its own record lists a doubt.", "r²SCAN+rVV10": 2.28, "PBEsol": 1.97, "LDA": 1.9, "HSE06": 3.46, "dielectric-dependent hybrid": 3.12}, {"member": "WO₂", "r²SCAN+rVV10": 2.4, "PBEsol": 2.07, "LDA": 2.0, "HSE06": 3.57, "dielectric-dependent hybrid": 3.3}], "agreement": {"margin": 0.02, "all methods": {"on_each_member's_sign": {"agree": 6, "disagree": 0}, "on_each_pair's_order": {"agree": 12, "disagree": 0, "too_close_to_tell": 3}}, "PBEsol against r²SCAN+rVV10": {"on_each_member's_sign": {"agree": 6, "disagree": 0}, "on_each_pair's_order": {"agree": 12, "disagree": 0, "too_close_to_tell": 3}, "mean_difference": -0.347, "mean_absolute_difference_as_percent_of_the_mean_size": 15.2, "mean_absolute_difference_in_changes_between_members_as_percent_of_their_mean_size": 33.3}, "LDA against r²SCAN+rVV10": {"on_each_member's_sign": {"agree": 6, "disagree": 0}, "on_each_pair's_order": {"agree": 12, "disagree": 0, "too_close_to_tell": 3}, "mean_difference": -0.387, "mean_absolute_difference_as_percent_of_the_mean_size": 16.9, "mean_absolute_difference_in_changes_between_members_as_percent_of_their_mean_size": 11.6}, "HSE06 against r²SCAN+rVV10": {"on_each_member's_sign": {"agree": 6, "disagree": 0}, "on_each_pair's_order": {"agree": 12, "disagree": 0, "too_close_to_tell": 3}, "mean_difference": 1.19, "mean_absolute_difference_as_percent_of_the_mean_size": 52.2, "mean_absolute_difference_in_changes_between_members_as_percent_of_their_mean_size": 25.4}, "dielectric-dependent hybrid against r²SCAN+rVV10": {"on_each_member's_sign": {"agree": 6, "disagree": 0}, "on_each_pair's_order": {"agree": 12, "disagree": 0, "too_close_to_tell": 3}, "mean_difference": 0.832, "mean_absolute_difference_as_percent_of_the_mean_size": 36.4, "mean_absolute_difference_in_changes_between_members_as_percent_of_their_mean_size": 63.0}, "G₀W₀ against r²SCAN+rVV10": {"on_each_member's_sign": {"agree": 2, "disagree": 0}, "on_each_pair's_order": {"agree": 0, "disagree": 0, "too_close_to_tell": 1}, "mean_difference": 1.36, "mean_absolute_difference_as_percent_of_the_mean_size": 61.5, "mean_absolute_difference_in_changes_between_members_as_percent_of_their_mean_size": null}}}]}